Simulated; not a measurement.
{"formula": "Cu(O2)F", "space_group": "C222_1", "property": "Bader charges", "method": {"name": "r²SCAN+rVV10, with Bader's analysis of the density", "program": "our DFT code", "known_error": "In our tests on over 100 crystals, our DFT code's and VASP's mean charges of an element differed by 0.01 e in the median, and by about 0.3 e at most, in perchlorates, where our DFT code's match a calculation with all the electrons."}, "notes": ["A Bader charge is not an oxidation state: in a salt it's usually smaller, and in an alloy it also counts how the atoms share the space.", "Our own script averages the atoms' charges, and gives any maximum of the density on a bond between two like atoms of a non-metal or metalloid to those atoms.", "Electrons between the atoms, as in an electride, count as an atom's unless the density has a maximum there.", "The remaining notes are on the crystal's structure and ground state.", "r²SCAN+rVV10 puts Cu's and Ag's filled d levels too high, so such a compound's gap is typically 0.8 to 1.5 eV too narrow, and can close."], "caution": "The crystal's structure or ground state is in some doubt; see the notes after the results.", "values": {"mean_charges_e": {"Cu": 1.31, "O": -0.31, "F": -0.69}, "mean_basin_volumes_Å3": {"Cu": 9.2, "O": 10.1, "F": 11.5}}, "structure": {"cell": {"a": 5.737, "b": 6.263, "c": 4.546}, "sites": [["Cu", "4b", 0, 0.2145, 0.25], ["O", "8c", 0.1361, 0.3974, 0.9781], ["F", "4a", 0.1224, 0, 0]], "relaxed_in": "r²SCAN+rVV10", "starting_structure": "a calculated one from the Open Quantum Materials Database"}, "ground_state": {"method": "r²SCAN+rVV10", "program": "our DFT code", "energy_above_hull_meV_per_atom": 129, "magnetic_order": "none"}, "notes_on_the_results": {"notes": ["The remaining notes are on the crystal's structure and ground state.", "The crystal's relaxation began in space group P2_1 with 8 atoms in the primitive cell, and ended within 0.03 Å of the higher symmetry of space group C222_1.", "The crystal's strongest bonds, judged by their lengths, formed layers before its relaxation, and now form a three-dimensional network.", "Another structure of this formula, one from the Materials Project in space group Pmn2_1, lies 8 meV per atom below the crystal."]}, "run_times": {"this_property": ["Our DFT code, r²SCAN+rVV10 single point with Bader charges (8 atoms, 1,152 k-points): 34 s on 4 vCPUs (AMD EPYC)."]}}